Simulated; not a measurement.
{"property": "core-level binding energies and their shifts (XPS)", "surface": "hydroxylated wurtzite ZnO(0001), with 5.6 bridging OH per nm²", "species": "SiH2Cl2 (dichlorosilane), adsorbed whole. Its Si is bonded to 1 O of the surface; 1 of its Cl is bonded to 1 Zn of the surface. It accepts 1 hydrogen bond. Within the slab 3 Zn–O bonds opened.", "structure_from": "r²SCAN+rVV10 in our DFT code relaxed it, after a search with a learned potential. It's the lowest structure found in which the adsorbate stays whole, but the search also met a lower product of a reaction. In that functional it lies at -1.72 eV from the clean slab and the free adsorbate.", "series": ["Core levels after adsorption of the chlorosilanes on hydroxylated wurtzite ZnO(0001), with 5.6 bridging OH per nm², changing the number of Cl", "Core levels after adsorption of the disubstituted silanes, SiH2X2, on hydroxylated wurtzite ZnO(0001), with 5.6 bridging OH per nm², changing the group X", "Core levels after adsorption of SiH2Cl2 on hydroxylated (0001) faces of semiconductors, changing the compound", "Core levels after adsorption of SiH2Cl2 on hydroxylated crystalline oxides, changing the oxide"], "slab": "The slab was cut from the bulk crystal, with 4 bilayers, of which the lowest 2 are held. It has one OH for every two top Zn, at places that were sought with the learned potential PET-MAD and ranked in r²SCAN+rVV10. Its back has H on half of the O, which fills its bands. Here its cell has 14 H, 54 O, 48 Zn, Si and 2 Cl in all, on 1.08 nm², which makes 0.92 of the added species per nm². The slab is undoped, so the field of the crystal's spontaneous polarisation isn't screened by carriers.", "definition": "A binding energy is the energy that takes one electron out of that atom's core shell, with the other electrons relaxed and the nuclei held, as in the main line of an X-ray photoelectron spectrum (XPS). It counts from the clean face's vacuum level, with the substrate's own lines held where they are on the clean face, as spectra are aligned in practice. A measured spectrum counts from the sample's Fermi level, and so lies several eV lower, so it's the distances between the lines here, the substrate's included, that compare with one. A shift is this line less the other, so that a positive one is a higher binding energy. Its initial-state part is the change in the depth of the shell's Kohn–Sham level without a hole, and its final-state part is the rest, which is negative where the hole is better screened. Satellites, multiplets and vibrations are left out.", "method": "Plane-wave PAW DFT in VASP 6.6.1, in r²SCAN, HSE06 and PBEsol, all on that one structure, with a cutoff of 450 eV, real-space projectors, Gaussian smearing of 0.05 eV, the Γ point, and the Coulomb kernel cut off across the vacuum. The PAW files are H, O, Zn, Si_GW and Cl_GW. Each energy is the difference of two self-consistent total energies, with and without the hole (ΔSCF). The hole is spherical and has no spin, and the rest of the core is frozen. The runs have no spin. The electron leaves the slab. Our own classical correction turns the thin slab, with a hole in every cell, into a thick solid with one hole. It treats the hole as a charge in a layered dielectric (after Komsa and Pasquarello, Phys. Rev. Lett. 110, 095505, 2013), whose permittivity is the slab's own answer to a field in r²SCAN. With a hole the bands' fillings are held, with few or no empty bands, so VASP's warnings of too few bands and of their order are expected. The energy is minimised until a step gains under 3 meV, or for at most 16 steps (twice, if those still gain over 30), in PBEsol from the ground state's orbitals, and then in each other functional from the last one's. That aims at the state which grows out of the ground state, though where the hole pulls an empty level down, electrons can drift into it. Charges are Bader's, from critic2, and count the hole's own. They're only a rough guide to a shift, since a hole makes its atom's basin swell, and the border between two atoms of one element moves easily. So a species' gain of Bader electrons overstates what the hole draws from the slab, most of all where its atom is bonded to the surface. A bond here is a distance within about 0.4 Å of the sum of two covalent radii.", "scale": "The calculation gives only differences, so each functional is made to match one measured line of each element, which no shift depends on: Si 2p3/2 at 107.1 eV in SiH4 gas (our estimate from the 107.3 eV that Ozaki et al., 2016 give for Si 2p, which we take for the doublet's centre); Cl 2p3/2 at 207.39 eV in HCl gas (as given by Beach, 1985); Zn 2p3/2 at 1021.8 eV from the Fermi level in zinc (as given by the X-Ray Data Booklet), with HSE06 made to match r²SCAN on ZnMe2 gas instead; O 1s at 539.9 eV in H2O gas (as given by Ozaki et al., 2016). ", "known_errors": "Our lab check was on OH, water and small molecules on oxides, half of them on TiO₂. r²SCAN missed 14 measured shifts between two lines of one element in one sample by 0.30 eV on average, or 11% of their mean size (HSE06 by 0.31 eV and PBEsol by 0.29 eV), and by 1.1 at most, and had the right sign in 14 of the 14 of 0.2 eV or more. It missed 4 distances between lines of unlike elements by 0.34 eV on average, or 0.16% (HSE06 by 0.26 eV and PBEsol by 0.53 eV), and by 0.5 at most. That met our own marks. It had no case like this one, with such a species on this sort of substrate, so these values' errors may be larger. The scale of Zn is set in a metallic crystal, and carries over to other materials less well. On such scales r²SCAN's binding energies of gases were off from measurements by -0.1 to +0.1 eV for Sn, -1.2 to -0.3 eV for Ti, -1.1 to -0.3 eV for Cr, +0.3 to +0.4 eV for Fe and +0.2 to +0.9 eV for Co (at most 0.3%), and no other element was tested. A distance between such a line and another element's has that error too, and shifts between like compounds should be surer. On the molecules by which we chose the PAW files, r²SCAN's shifts differed on average from those of all-electron PySCF, whose whole core relaxes, by 0.18 eV for Si (7%; 6 molecules; 0.11 eV in the final-state part alone), 0.09 eV for Cl (3%; 7 molecules; 0.03 eV in the final-state part alone), 0.14 eV for Zn (6%; 3 molecules; 0.29 eV in the final-state part alone) and 0.03 eV for O (2%; 8 molecules; 0.05 eV in the final-state part alone). In tests on a few insulators and semiconductors, a line moved by 0.03 eV on average and 0.16 at most with the holes twice as far apart, at the same coverage (21 holes, in PBEsol); by 0.03 eV on average and 0.10 at most with a thicker slab (9 holes, in PBEsol); by 0.01 eV on average and 0.08 at most with a finer k-mesh (15 holes, in PBEsol); by 0.03 eV on average and 0.13 at most with a cutoff of 600 eV and exact projectors (9 holes, in r²SCAN). Between our thin slabs of one compound, the distance of the substrate's own lines from each other varies by up to about 0.4 eV (0.7 in SrTiO₃). No shift of a surface species from a free molecule was checked against measurements, and such a one also has the error of the face's vacuum level. The lines are for this coverage, and include the field of the species in the other cells. In three PBEsol tests outside metals, a quarter of the coverage moved a line by 0.14 to 0.37 eV, or 14 to 27% of the species' change to the vacuum level. A line also depends on its structure: bonds 0.02 Å shorter moved one molecule's Hf 4f by 0.22 eV.", "substrate": {"about": "Its own lines are of a hole on one atom near the clean slab's middle, which is only 5 Å under its outermost atoms, moved by their initial-state shifts to the mean of that element's atoms there.", "doubt": "This polar slab has a field of its own, which tilted the inner levels by about 0.14 eV a bilayer in a PBEsol test of one ending. That lowers the top's lines against the substrate's own by roughly 0.2 eV, which isn't taken out, and can be most of a shift.", "binding_energy_eV": {"Zn 2p3/2": {"r²SCAN": 1024.07, "HSE06": 1024.06, "PBEsol": 1024.09}, "O 1s": {"r²SCAN": 533.28, "HSE06": 533.11, "PBEsol": 533.52}}, "standard_deviation_of_those_atoms'_levels_in_r²SCAN_eV": {"Zn": 0.13, "O": 0.07}, "electronic_permittivity_in_the_slab's_middle_in_r²SCAN": 4.5, "change_of_the_vacuum_level_from_the_clean_face's_in_r²SCAN_eV": 1.78}, "lines": [{"line": "Si 2p3/2", "atom": "Si1", "which_is": "Si in SiH2Cl2, bonded to 2 H and 2 Cl, and to O of the surface", "atoms_like_it_with_itself": 1, "bond_lengths_ang": {"H": [1.47, 1.51], "Cl": [2.19, 2.29], "surface O": [1.72]}, "height_over_the_clean_face's_outermost_heavy_atom_ang": 1.6, "binding_energy_eV": {"r²SCAN": 105.31, "HSE06": 105.41, "PBEsol": 105.13}, "shifts": [{"from": "free SiH2Cl2's Si bonded to 2 H and 2 Cl", "eV": {"r²SCAN": -3.54, "HSE06": -3.48, "PBEsol": -3.61}, "initial-state_part_in_r²SCAN_eV": -1.95, "final-state_part_in_r²SCAN_eV": -1.59}], "in_r²SCAN": {"bader_charge_without_and_with_the_hole_e": [2.8, 2.1], "species'_gain_of_bader_electrons_with_the_hole": 0.32, "correction_for_the_hole's_images_already_included_eV": 3.27}}, {"line": "Cl 2p3/2", "atom": "Cl2", "which_is": "Cl in SiH2Cl2, bonded to Si, and to Zn of the surface", "atoms_like_it_with_itself": 1, "bond_lengths_ang": {"Si": [2.19], "surface Zn": [2.46]}, "height_over_the_clean_face's_outermost_heavy_atom_ang": 1.0, "binding_energy_eV": {"r²SCAN": 203.1, "HSE06": 203.09, "PBEsol": 203.04}, "shifts": [{"from": "free SiH2Cl2's Cl bonded to Si", "eV": {"r²SCAN": -3.35, "HSE06": -3.35, "PBEsol": -3.41}, "initial-state_part_in_r²SCAN_eV": -1.6, "final-state_part_in_r²SCAN_eV": -1.75}], "in_r²SCAN": {"bader_charge_without_and_with_the_hole_e": [-0.74, -0.02], "species'_gain_of_bader_electrons_with_the_hole": 0.19, "correction_for_the_hole's_images_already_included_eV": 3.19}}, {"line": "Cl 2p3/2", "atom": "Cl3", "which_is": "Cl in SiH2Cl2, bonded to Si", "atoms_like_it_with_itself": 1, "bond_lengths_ang": {"Si": [2.29]}, "hydrogen_bonds": ["accepted from O, 2.19 Å from the H"], "height_over_the_clean_face's_outermost_heavy_atom_ang": 2.8, "binding_energy_eV": {"r²SCAN": 201.5, "HSE06": 201.46, "PBEsol": 201.56}, "shifts": [{"from": "free SiH2Cl2's Cl bonded to Si", "eV": {"r²SCAN": -4.96, "HSE06": -4.97, "PBEsol": -4.89}, "initial-state_part_in_r²SCAN_eV": -3.37, "final-state_part_in_r²SCAN_eV": -1.59}], "in_r²SCAN": {"bader_charge_without_and_with_the_hole_e": [-0.76, 0.01], "species'_gain_of_bader_electrons_with_the_hole": 0.17, "correction_for_the_hole's_images_already_included_eV": 3.45}}, {"line": "Zn 2p3/2", "atom": "Zn4", "which_is": "surface Zn bonded to 3 O, and to Cl of the species", "atoms_like_it_with_itself": 1, "bond_lengths_ang": {"O": [1.92, 1.93, 1.93], "species Cl": [2.46]}, "height_over_the_clean_face's_outermost_heavy_atom_ang": -1.5, "binding_energy_eV": {"r²SCAN": 1024.52, "HSE06": 1024.55, "PBEsol": 1024.47}, "shifts": [{"from": "the substrate's own line", "eV": {"r²SCAN": 0.45, "HSE06": 0.49, "PBEsol": 0.38}, "initial-state_part_in_r²SCAN_eV": 0.43, "final-state_part_in_r²SCAN_eV": 0.02}], "in_r²SCAN": {"bader_charge_without_and_with_the_hole_e": [1.24, 1.82], "correction_for_the_hole's_images_already_included_eV": 2.91}}, {"line": "O 1s", "atom": "O5", "which_is": "surface O bonded to H and Zn, and to Si of the species", "atoms_like_it_with_itself": 1, "bond_lengths_ang": {"H": [1.01], "Zn": [2.01], "species Si": [1.72]}, "hydrogen_bonds": ["donated to O, 1.57 Å from the H"], "height_over_the_clean_face's_outermost_heavy_atom_ang": 0.7, "binding_energy_eV": {"r²SCAN": 534.89, "HSE06": 534.83, "PBEsol": 534.91}, "shifts": [{"from": "the substrate's own line", "eV": {"r²SCAN": 1.62, "HSE06": 1.71, "PBEsol": 1.39}, "initial-state_part_in_r²SCAN_eV": 0.43, "final-state_part_in_r²SCAN_eV": 1.19}], "in_r²SCAN": {"bader_charge_without_and_with_the_hole_e": [-1.48, -0.9], "correction_for_the_hole's_images_already_included_eV": 3.13}}, {"line": "Zn 2p3/2", "atom": "Zn6", "which_is": "surface Zn bonded to 4 O", "atoms_like_it_with_itself": 2, "bond_lengths_ang": {"O": [1.97, 1.97, 1.98, 2.01]}, "height_over_the_clean_face's_outermost_heavy_atom_ang": -1.3, "binding_energy_eV": {"r²SCAN": 1024.44, "HSE06": 1024.49, "PBEsol": 1024.39}, "shifts": [{"from": "the substrate's own line", "eV": {"r²SCAN": 0.37, "HSE06": 0.43, "PBEsol": 0.31}, "initial-state_part_in_r²SCAN_eV": 0.16, "final-state_part_in_r²SCAN_eV": 0.21}], "in_r²SCAN": {"bader_charge_without_and_with_the_hole_e": [1.3, 1.88], "range_of_the_like_atoms'_initial-state_shifts_from_this_one_eV": [0.0, 0.22], "correction_for_the_hole's_images_already_included_eV": 2.9}}, {"line": "O 1s", "atom": "O7", "which_is": "surface O bonded to H and 2 Zn", "atoms_like_it_with_itself": 1, "bond_lengths_ang": {"H": [0.96], "Zn": [2.03, 2.25]}, "hydrogen_bonds": ["accepted from O, 1.57 Å from the H"], "height_over_the_clean_face's_outermost_heavy_atom_ang": 0.3, "binding_energy_eV": {"r²SCAN": 534.49, "HSE06": 534.4, "PBEsol": 534.58}, "shifts": [{"from": "the substrate's own line", "eV": {"r²SCAN": 1.22, "HSE06": 1.29, "PBEsol": 1.06}, "initial-state_part_in_r²SCAN_eV": 0.12, "final-state_part_in_r²SCAN_eV": 1.1}], "in_r²SCAN": {"bader_charge_without_and_with_the_hole_e": [-1.27, -0.79], "correction_for_the_hole's_images_already_included_eV": 3.03}}], "agreement_of_the_functionals": {"shifts_whose_sign_they_agree_on": 7, "shifts_whose_sign_they_disagree_on": 0, "their_mean_span": "0.15 eV, or 7% of the shifts' mean size"}, "clean_face's_top_atoms'_binding_energies_in_r²SCAN_eV": ["O bonded to H and 3 Zn, 0.0 Å deep: 534.63", "Zn bonded to 5 O, 1.1 Å deep: 1024.53", "Zn bonded to 4 O, 1.4 Å deep: 1024.38", "O bonded to 4 Zn, 1.7 Å deep: 533.29", "O bonded to 4 Zn, 2.1 Å deep: 533.06"], "structure": {"about": "In Å, with z along the outward normal. The atoms with lines are numbered, and the rest of the species and the slab's nearest atoms follow.", "cell_ang": [[11.174, 0.0, 0.0], [-5.587, 9.677, 0.0], [0.0, 0.0, 24.0]], "atoms": ["Si1 0.00 0.00 0.00", "Cl2 -2.11 -0.02 -0.60", "Cl3 -0.35 1.93 1.18", "Zn4 -2.13 -0.05 -3.06", "O5 0.45 -1.37 -0.94", "Zn6 0.75 -1.54 -2.92", "O7 -0.71 -3.58 -1.34", "H 0.19 -0.66 1.30", "H 0.85 0.87 -0.90", "H -1.04 -4.15 -0.64", "H -0.05 -2.25 -0.83", "O -4.01 -0.01 -3.41", "O -1.15 1.52 -3.59", "O -1.11 -1.62 -3.55", "O 1.68 0.14 -3.37", "O 1.65 -3.26 -3.31", "Zn -1.99 -3.26 -2.88", "Zn 0.64 1.79 -2.79", "H -0.42 3.06 -0.69", "Zn 0.54 -4.87 -2.68", "O -1.15 -4.83 -3.70", "O -0.37 3.25 -1.65", "O -0.43 -6.52 -1.60", "Zn -3.97 0.00 -5.39", "Zn 1.67 0.05 -5.38", "O -2.11 -0.01 -6.13", "Zn -1.15 -1.61 -5.53", "Zn 1.66 -3.24 -5.34", "O 0.76 -1.60 -6.03", "H -0.53 -6.61 -0.64", "Zn -1.16 1.61 -5.55", "Zn -1.97 3.19 -2.91", "Zn 3.60 0.02 -2.96"]}, "run_times": ["the ground state of a slab in VASP, in PBEsol and then r²SCAN and then HSE06, with its answer to a field (119 atoms): 2,046 s on 16 vCPUs (AMD EPYC).", "a core hole of a slab in VASP, in PBEsol and then r²SCAN and then HSE06, 7 runs (119 atoms): 1,251 to 2,002 s each on 16 vCPUs (AMD EPYC, Intel Xeon)."]}